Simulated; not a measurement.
{"formula": "Ir2ZnGa2", "space_group": "P4/mbm", "property": "electric field gradients and quadrupole couplings", "method": {"name": "r²SCAN", "program": "dft", "known_error": "These runs use's own PAW data, which differ from the ground state's."}, "notes": ["The gradients are for atoms at rest. Vzz is the tensor's principal value of largest size. A coupling is the size of eQVzz/h, for the isotope's tabulated quadrupole moment Q (Stone, IAEA, INDC(NDS)-0833, 2021).", "Spin–orbit coupling is left out, which can move the gradients at and beside Ir. In our tests it moved some heavy elements' by next to nothing, and Bi's in Bi₂Se₃ by over half."], "caution": "Some of these results are doubtful; see the notes after them.", "values": {"sites": {"Ir": {"Vzz_1e21_V_per_m2": -14.6, "asymmetry": 0.62, "Vzz_axis": "along c", "isotope": "191Ir", "quadrupole_coupling_size_MHz": 288, "highest_NQR_line_MHz": 153}, "Zn": {"Vzz_1e21_V_per_m2": 11.4, "asymmetry": 0.0, "isotope": "67Zn", "quadrupole_coupling_size_MHz": 33.7, "highest_NQR_line_MHz": 10.1}, "Ga": {"Vzz_1e21_V_per_m2": -6.33, "asymmetry": 0.6, "isotope": "69Ga", "quadrupole_coupling_size_MHz": 26.2, "highest_NQR_line_MHz": 13.9}}}, "structure": {"cell": {"a": 7.093, "c": 2.955}, "sites": [["Ir", "4g", 0.1533, 0.6533, 0], ["Zn", "2a", 0, 0, 0], ["Ga", "4h", 0.3545, 0.8545, 0.5]], "relaxed_in": "r²SCAN", "starting_structure": "a calculated one from the Alexandria database"}, "ground_state": {"method": "r²SCAN", "program": "dft", "energy_above_hull_meV_per_atom": 66, "magnetic_order": "none"}, "notes_on_the_results": {"notes": ["By Löwdin's projections in the DFT code, Ir's d orbitals hold 8.24 electrons, and dxy + dx²−y² − (dxz + dyz)/2 − dz² is +0.18, with z along the axis of Vzz. These counts move charge from anions to cations, so they compare only between sites with like neighbours, and to about 0.03 electron. A positive imbalance makes Vzz more positive, but uneven p orbitals, which aren't counted, often outweigh it.", "The gradient at Ir is less sure than the known error says.", "At Zn and Ga, a coarser mesh of k-points may change the gradient by up to a quarter, or by 0.04 × 10²¹ V/m² where it is small."]}, "run_times": {"this_property": ["r²SCAN single point with electric field gradients (10 atoms, 2,560 k-points): 2.0 min on 4 vCPUs (Intel Xeon).", "r²SCAN single point with electric field gradients on a coarser k-mesh as a check (10 atoms, 1,274 k-points): 20 s on 4 vCPUs (Intel Xeon).", "r²SCAN single point (10 atoms, 550 k-points): 31 s on 4 vCPUs (AMD EPYC).", "Together these used 12 vCPU-minutes."]}}